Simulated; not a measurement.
{"formula": "HfF4", "space_group": "C2/c", "property": "orbital make-up of the electronic states", "method": {"name": "r²SCAN, with Löwdin's projections of the states", "program": "our DFT code", "known_error": "In our tests on 61 crystals, our DFT code and VASP agreed within 0.05 eV on a centre and 1 point on a share nine times in ten, but another choice of orbitals often changes a share by 10 to 60% of itself, and typically moves a centre by 0.1 eV, or by 0.3 for an early metal's d and 0.7 for a metal's p."}, "notes": ["Our DFT code projects the states on free atoms' orbitals, made orthogonal by Löwdin's method, and our own script averages over energy, so counts and shares are approximate.", "A shell's centre is the mean energy of the middle 80% of its filled states, over all its element's atoms, and its marks are the means around their 10% and 90% points. Its count includes its share of the bonds, so a formally empty shell has one too.", "What a shell has below the lowest energy that is counted, as in the 2s bands of N, O and F, is left out, so its count can be short.", "Energies are from the valence-band top, and states are counted down to −12 eV. A shell may have gaps between its marks, so its centre is a mean and needn't be a level. Weight in a distant band can pull a mark far out, and the centre too.", "The shares of the highest filled and the lowest empty state are means over any states that are degenerate with them. Those within 0.3 eV can differ, since a flatter band nearby can outweigh that state.", "The rest of the states lies in shells that aren't named, such as most elements' outer s, or in no orbital, as between the atoms. Most metals' empty p shells aren't projected on, so their neighbours' counts and shares take in part of that weight.", "These states are calculated without spin–orbit coupling, which would split Hf 5d.", "The remaining notes are on the crystal's structure and ground state.", "A real form can lie above another if it is made at high pressure or temperature. DFT can also misrank two forms, as r²SCAN puts rutile above anatase, and hcp Co above bcc.", "The gap of a halide in r²SCAN is typically 25 to 35% too narrow, by our tests."], "structure": {"cell": {"a": 11.754, "b": 9.912, "c": 7.68, "beta": 126.14}, "sites": [["Hf", "4e", 0, 0.2142, 0.25], ["Hf", "8f", 0.2054, 0.4287, 0.8333], ["F", "4c", 0.25, 0.25, 0], ["F", "4e", 0, 0.6072, 0.25], ["F", "8f", 0.1094, 0.2921, 0.5751], ["F", "8f", 0.1171, 0.0536, 0.4555], ["F", "8f", 0.1183, 0.3796, 0.2826], ["F", "8f", 0.1233, 0.1535, 0.1504], ["F", "8f", 0.212, 0.4706, 0.1063]], "relaxed_in": "r²SCAN", "starting_structure": "a measured one from the Crystallography Open Database"}, "values": {"filled_shells": {"Hf 5d": {"electrons_per_atom": 1.4, "centre_eV": -3.46, "lower_mark_eV": -4.4, "upper_mark_eV": -1.9}, "F 2p": {"electrons_per_atom": 5.6, "centre_eV": -1.99, "lower_mark_eV": -4.0, "upper_mark_eV": -0.4}}, "shares_within_0.3_eV_of_the_valence_band_top_percent": {"F 2p": 99, "Hf 5d": 1}, "shares_within_0.3_eV_of_the_conduction_band_bottom_percent": {"Hf 5d": 89, "F 2p": 5, "the rest": 6}, "shares_of_the_highest_filled_state_percent": {"F 2p": 99}, "shares_of_the_lowest_empty_state_percent": {"Hf 5d": 90, "F 2p": 3, "the rest": 7}}, "ground_state": {"method": "r²SCAN", "program": "our DFT code", "energy_above_hull_meV_per_atom": 6, "magnetic_order": "none"}, "notes_on_the_results": {"notes": ["The remaining notes are on the crystal's structure and ground state.", "The crystal lies 6 meV per atom above another structure of this formula, one built by analogy with a form of ZrF₄, in space group P4_2/m."]}, "run_times": {"this_property": ["Our DFT code, r²SCAN single point with density of states (30 atoms, 4×4×4 k-mesh, 576-point k-mesh for the density of states): 83 s on 16 vCPUs (AMD EPYC)."]}}